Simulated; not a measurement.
{"formula": "Sr2MnNpSe5", "space_group": "Cmc2_1", "property": "Bader charges", "method": {"name": "r²SCAN+rVV10, with Bader's analysis of the density", "program": "our DFT code", "known_error": "In our tests on over 100 crystals, our DFT code's and VASP's mean charges of an element differed by 0.01 e in the median, and by about 0.3 e at most, in perchlorates, where our DFT code's match a calculation with all the electrons."}, "notes": ["Sites are numbered by element in the order of the structure's list, and are given only where an element's atoms differ by 0.05 e or more.", "A Bader charge is not an oxidation state: in a salt it's usually smaller, and in an alloy it also counts how the atoms share the space.", "Our own script averages the atoms' charges, and gives any maximum of the density on a bond between two like atoms of a non-metal or metalloid to those atoms.", "The values leave out spin–orbit coupling.", "The remaining notes are on the crystal's structure and ground state.", "A partly filled 5f shell has several states in r²SCAN, and a calculation can end in one that is up to 0.1 eV per atom above the lowest, with another gap and another ranking of the magnetic orders.", "The ground state's moments on neptunium are the spins alone, without the orbital moments that spin–orbit coupling brings. The real moments on neptunium, and their order, may be quite different, or they may vanish.", "r²SCAN puts the filled 5f levels of neptunium too high and the empty ones too low, so the real gap may be much wider than r²SCAN's.", "r²SCAN+rVV10 can choose the wrong magnetic order, or give one to a crystal that really has none."], "structure": {"cell": {"a": 4.221, "b": 17.842, "c": 12.903}, "sites": [["Sr", "4a", 0, 0.1072, 0], ["Sr", "4a", 0, 0.1239, 0.3649], ["Mn", "4a", 0, 0.4475, 0.2435], ["Np", "4a", 0, 0.2076, 0.6626], ["Se", "4a", 0, 0.0516, 0.6376], ["Se", "4a", 0, 0.287, 0.014], ["Se", "4a", 0, 0.3093, 0.3128], ["Se", "4a", 0, 0.3625, 0.6793], ["Se", "4a", 0, 0.4962, 0.9153]], "relaxed_in": "r²SCAN+rVV10", "starting_structure": "a calculated one from the Alexandria database"}, "values": {"mean_charges_e": {"Sr": 1.53, "Mn": 1.08, "Np": 1.86, "Se": -1.2}, "charges_of_unlike_sites_e": {"Se1": -1.08, "Se2": -1.2, "Se3": -1.18, "Se4": -1.27, "Se5": -1.29}, "mean_basin_volumes_Å3": {"Sr": 19.6, "Mn": 14.1, "Np": 20.3, "Se": 33.9}}, "ground_state": {"method": "r²SCAN+rVV10", "program": "our DFT code", "energy_above_hull_meV_per_atom": 24, "magnetic_order": "ferromagnetic"}, "run_times": {"this_property": ["Our DFT code, r²SCAN+rVV10 single point with Bader charges (18 atoms, 96 k-points, spin-polarised): 8.8 min on 16 vCPUs (Intel Xeon)."]}}